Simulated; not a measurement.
{"step": "RhCp(CO)2* → RhCp(CO)* + CO*", "abbreviations": {"Cp": "cyclopentadienyl, C5H5"}, "face": "MnP-type RhSi(011)", "about": "Part of a network of reactions for the thermal atomic layer deposition of RhSi on itself. The slab was cut from the crystal at rev-vdW-DF2's lattice (a = 5.570, b = 3.107, c = 6.393 Å), and is 7.0 Å thick, with its lowest 50% of atoms held and Si outermost. In rev-vdW-DF2 it had the lowest surface energy of 38 endings of 9 low-index faces that aren't polar, each in its smallest cell, at chemical potentials midway between those of the film's equilibria with its two neighbouring solids. In rev-vdW-DF2's tests of this slab with Cl, CO and an adatom, a finer k-mesh than the energies' moved an energy of adsorption by up to 0.02 eV (1.2%), and more held layers by 0.05 eV (3.8%), where the percentages are of those energies' mean size. The film is taken to be this form of the crystal, though it may grow in another, or be amorphous.", "method": "Plane-wave PAW DFT in our DFT code. rev-vdW-DF2 made the structures and vibrations, from starts that learned potentials proposed, and r²SCAN+rVV10, optB88-vdW and RPBE are single points on those structures. optB88-vdW is close kin to rev-vdW-DF2, so their agreement shows little, and RPBE has no dispersion, so it binds large fragments too weakly. A star marks what is adsorbed. Each fragment is alone in its cell on a clean face, where a film that grows is crowded and rough. Energies are electronic, with no zero-point energy unless they say so. The slab is Rh48Si48, with its lowest 48 atoms held, in a cell of 1.58 nm² by 25 Å, with a dipole correction. Its k-mesh is 2×2 shifted for structures and 2×2 shifted for energies, which are extrapolated from a Gaussian smearing of 0.2 eV. Each energy had a search for lower electronic states. rev-vdW-DF2's also tested for a magnet, and the other methods have spin only where it found one. Wavenumbers are with the slab held still, so by the reduced mass the stretch of a bond to one of its atoms is too low, by up to about half where that atom is much the lighter. Reactants and products are each at their lowest found, and apart, from runs that aren't among those timed here. For a metal complex that any cycle doses, a whole silane, H2, O2, O3 and N2O, that is only among the forms in which it lands from the gas. Free molecules and solids were relaxed in rev-vdW-DF2 too, in cells and meshes of their own, and each method has one cutoff for them and the slab. Atoms count as bonded within 1.22 times the sum of their covalent radii plus 0.1 Å, and hollows of different stacking aren't told apart.", "search": "The learned potential PET-MAD began 18 scans and 40 guesses with the bonds half made, and refined the lowest, which it also tried at 24 other places. Another learned potential climbed from 32 copies of the lowest tops. DFT tried 3 of the lowest paths, and a lower one may exist. Moves between sites and conformers are taken to be faster than the step. One calculator jumped between all these structures, which is the likely cause of any warning on its trajectory's energy.", "known_errors": ["Against 15 barriers of small molecules on Ru, Rh, Ir and NiAl, derived from measurements (three are those of functionals that match molecular beams, one of them RPBE), the mean absolute error was 0.41 eV (46% of the mean size) in rev-vdW-DF2, 0.50 (55%) in r²SCAN+rVV10, 0.35 (39%) in optB88-vdW and 0.16 (18%) in RPBE. On average rev-vdW-DF2 put the 7 from the gas 0.56 eV (77%) too low, the 5 splittings on the surface 0.29 eV (31%) too low and the 3 recombinations 0.28 eV (22%) too high. In rev-vdW-DF2, 29 differences between them of over 0.2 eV (0.87 on average) were 58% off, and 86% had the right sign. So rev-vdW-DF2 missed our pass mark (0.2 eV and 25%, with differences under 50% off and 85% right in sign). RPBE met it. Trends between faces are barely tested. No measured case had a halogen, a precursor or a large ligand, or was on Mo or a silicide.", "In all 26 whole reactions that were checked against tabulated enthalpies (of metal halides, carbonyls and RuO₄), all four methods put the way from the gaseous precursor to the film too far uphill, by a mean 1.6 to 1.9 eV a molecule (47% to 57% of the mean size). Their spread doesn't show this error, and how it's shared among the steps is unknown.", "A random 162 steps were searched again on PET-MAD alone, about three times as hard and from another seed. In rev-vdW-DF2 its top was over 0.1 eV lower (about 14% of a typical barrier) in 24, and that much higher in 11. Only 10 of the lower ones were converged saddles that lead to the products, and those were at most 0.5 eV lower.", "As a test of the program alone, VASP made r²SCAN+rVV10 single points on the same structures for 1099 steps of smaller fragments without spin. Its barriers differed from our DFT code's by a mean 0.004 eV (0.6% of their mean size), and by at most 0.03."], "outcome": "The top is a saddle that was converged on DFT's forces, with a negative curvature along its mode. DFT relaxations from its two sides gave the structures before and after it. Those could stop at 0.05 eV/Å, so either may be a shelf and no true minimum.", "top_above_the_reactants_eV": {"rev-vdW-DF2": 0.45, "r²SCAN+rVV10": 0.48, "optB88-vdW": 0.43, "RPBE": 0.48, "range": "0.05 eV, 11% of their mean size (0.05 eV without RPBE)"}, "top_above_the_free_molecule_eV": {"rev-vdW-DF2": -1.52, "r²SCAN+rVV10": -1.74, "optB88-vdW": -1.59, "RPBE": 0.02, "range": "1.76 eV, 145% of their mean size (0.22 eV without RPBE)", "signs": "too near zero to tell"}, "reaction_energy_eV": {"rev-vdW-DF2": -0.68, "r²SCAN+rVV10": -0.69, "optB88-vdW": -0.59, "RPBE": -0.66, "range": "0.10 eV, 15% of their mean size (0.10 eV without RPBE)", "signs": "agree"}, "rates": {"about": "By transition-state theory, at kT/h over the highest in free energy of the top and the two sides, with no tunnelling, diffusion or count of equivalent paths. Where two fragments meet, a constant is per site, and is to be multiplied by both coverages. The adsorbate's atoms vibrate harmonically on a rigid slab, with imaginary modes and those under 50 cm⁻¹ raised to that, which understates the entropy of what is loosely bound.", "°C": [200, 300, 400], "forward": {"rev-vdW-DF2_zero_point_change_to_the_top_eV": -0.05, "rev-vdW-DF2_prefactor_over_the_top_at_300_°C_per_s": "9.5e+12", "log10_rate_constant_per_s": {"rev-vdW-DF2": [8.7, 9.5, 10.1], "r²SCAN+rVV10": [8.4, 9.3, 9.9], "optB88-vdW": [9.0, 9.7, 10.2], "RPBE": [8.4, 9.2, 9.8], "range": [0.6, 0.5, 0.4], "range_without_RPBE": [0.6, 0.4, 0.3]}}, "backward": {"rev-vdW-DF2_zero_point_change_to_the_top_eV": -0.04, "rev-vdW-DF2_prefactor_over_the_top_at_300_°C_per_s": "4.1e+12", "log10_rate_constant_per_s": {"rev-vdW-DF2": [1.1, 3.1, 4.6], "r²SCAN+rVV10": [0.6, 2.8, 4.2], "optB88-vdW": [2.2, 4.1, 5.4], "RPBE": [0.9, 3.0, 4.4], "range": [1.6, 1.3, 1.2], "range_without_RPBE": [1.6, 1.3, 1.2]}}, "from_the_gas": {"about": "Of an ideal gas that is trapped at every collision, and then either leaves or takes this step, on 15 sites a nm².", "collisions_per_site_and_s_at_10_Pa": [5400.0, 4900.0, 4500.0], "log10_chance_per_collision": {"rev-vdW-DF2": [0.0, 0.0, 0.0], "r²SCAN+rVV10": [0.0, 0.0, 0.0], "optB88-vdW": [0.0, 0.0, 0.0], "RPBE": [-5.7, -5.6, -5.4], "range": [5.7, 5.6, 5.4], "range_without_RPBE": [0.0, 0.0, 0.0]}}}, "in_rev-vdW-DF2": {"apart": {"RhCp(CO)2*": "Rh to 2 Rh and 1 Si; C to 1 Rh (×2)", "RhCp(CO)*": "Rh to 2 Rh and 2 Si; C to 1 Rh", "CO*": "C to 2 Rh"}, "along_the_path": {"before": {"eV_against_the_top_on_the_structures_mesh": -0.45, "parting_Rh1–C12_Å": 2.0, "bonded": "Rh to 1 Rh and 1 Si; C to 1 Si; C to 1 Rh"}, "top": {"eV_against_the_top_on_the_structures_mesh": 0.0, "parting_Rh1–C12_Å": 2.8, "bonded": "Rh to 2 Rh and 1 Si; C to 1 Si; C to 2 Rh"}, "after": {"eV_against_the_top_on_the_structures_mesh": -0.01, "parting_Rh1–C12_Å": 3.01, "bonded": "Rh to 2 Rh and 1 Si; C to 1 Si; C to 2 Rh"}}, "at_the_top": {"bonds_to_the_slab_Å": {"Rh1–Si(s)": [2.25], "Rh1–Rh(s)": [2.94, 3.04], "C8–Si(s)": [1.95], "C12–Rh(s)": [1.93, 2.3]}, "own_bonds_Å": {"Rh1–C2": 2.27, "Rh1–C4": 2.26, "C2–C4": 1.45, "C4–C6": 1.4, "C6–C8": 1.51, "Rh1–C10": 2.5, "C2–C10": 1.39, "C8–C10": 1.5, "C12–O13": 1.17, "Rh1–C14": 1.85, "C14–O15": 1.16}, "bader_charge_e": -1.09, "bader_charges_e": {"Rh1": -0.06, "C2": -0.07, "C4": -0.07, "C6": -0.11, "C8": -0.57, "C10": -0.07, "C12": 0.86, "O13": -1.11, "C14": 0.93, "O15": -1.13}, "work_function_eV": {"clean": 4.84, "with_it": 4.62}, "d_band_centre_of_the_bonded_atoms_when_clean_eV": -2.07, "largest_move_of_a_slab_atom_Å": 0.37, "wavenumbers_cm-1": "82i 37 57 64 84 92 98 103 137 169 220 232 247 351 365 385 403 414 483 558 616 733 771 776 799 873 900 912 951 985 1017 1055 1078 1173 1253 1353 1375 1439 1835 1966 2874 3090 3120 3131 3141", "structure_Å": "Rh1 0.00 0.00 2.06; C2 0.16 1.28 3.93; H3 0.41 0.71 4.82; C4 -1.18 1.41 3.37; H5 -2.09 1.00 3.80; C6 -1.11 2.29 2.28; H7 -1.97 2.69 1.75; C8 0.29 2.83 2.14; H9 0.38 3.92 2.31; C10 1.04 2.00 3.13; H11 2.12 2.06 3.28; C12 2.60 -0.35 1.10; O13 3.18 -0.27 2.12; C14 0.25 -1.66 2.86; O15 0.41 -2.69 3.36; Rh(s) 1.55 0.17 -0.44; Rh(s) -1.13 1.13 -0.52; Si(s) -0.63 -1.14 0.23; Si(s) 0.81 2.45 0.30; Rh(s) 3.48 -1.79 -0.47"}}, "run_times": ["a search for a fragment's poses with the learned potential PET-MAD (111 atoms): 2,179 s on 16 vCPUs (AMD EPYC).", "a search for a step's saddles with the learned potential PET-MAD (111 atoms): 1,380 s on 16 vCPUs (AMD EPYC).", "rev-vdW-DF2 search for a saddle and its ends in our DFT code, with the learned potential PET-MAD choosing the steps, 2 runs (111 atoms): 765 to 1,332 s each on 16 vCPUs (AMD EPYC).", "rev-vdW-DF2 relaxation of a slab in our DFT code (96 atoms): 34 s on 16 vCPUs (AMD EPYC).", "rev-vdW-DF2 single point on a slab in our DFT code, with a search for lower electronic states, 3 runs (96 to 111 atoms): 30 to 356 s each on 16 vCPUs (AMD EPYC).", "r²SCAN+rVV10 single point on a slab in our DFT code, with a search for lower electronic states, 2 runs (96 to 111 atoms): 138 to 221 s each on 16 vCPUs (AMD EPYC).", "optB88-vdW single point on a slab in our DFT code, with a search for lower electronic states, 2 runs (96 to 111 atoms): 26 to 69 s each on 16 vCPUs (AMD EPYC).", "RPBE single point on a slab in our DFT code, with a search for lower electronic states, 2 runs (96 to 111 atoms): 19 to 38 s each on 16 vCPUs (AMD EPYC).", "searches for saddles and their ends with a learned potential, and not DFT (111 atoms): 37 s on one shared H100.", "rev-vdW-DF2 force constants of an adsorbate by finite differences in our DFT code, 3 runs (111 atoms): 571 to 654 s each on 16 vCPUs (AMD EPYC)."]}